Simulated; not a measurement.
{"material": "amorphous SiO₂/largely crystalline HfO₂ with an oxide layer of 75% Pb and 25% Th", "family": "dipole layers between amorphous silica and largely crystalline hafnia", "design": {"dopant": "Pb", "codopant": "Th", "share": 25}, "added_cations_1e14_per_cm2": {"Pb": 5.44, "Th": 1.81}, "method": "Learned potentials made this structure. NEP89 quenched the two films, and PET-MAD relaxed them, and then, with every mass set to 25 u, melted the middle of the stack at 5000 K, held it at 3200 K for 4.5 ps, cooled it to 1400 K in 9 ps and then to 100 K, and relaxed it. r²SCAN at 500 eV (PAW, Γ point, dipole correction) then relaxed it for up to 12 steps, towards 0.12 eV/Å. Atoms tagged 0 stayed where the potentials put them, and those tagged 2 moved as one body. The undoped stacks' and crystalline oxides' values were calculated beforehand in the DFT code, with the same PAW files. A threshold shift is the vacuum step of a blank, which is the same stack with a layer of HfO₂, less this stack's.", "check_against_measurements": "This method missed its check: for six elements, differences between mean shifts were 0.32 V off, where 0.25 was allowed and predicting no change gives 0.44. That supports a large change's direction, and not its size. The other quantities are unchecked. No measured shift was compared for Pb. No measured shift was compared for Th.", "limits": "There is no silicon channel, gate metal or fixed charge, and the layer was put at the interface by hand. The potentials have no explicit long-range electrostatics. PET-MAD's energies favour large dipoles more than r²SCAN's do, so it probably exaggerates differences between layers. The slab's free faces can set its gap. The melt's height is fixed by an assumed volume for each oxide, which the added thickness mostly repeats.", "note": "This is one small glass. Its step scatters from glass to glass by 0.6 to 1.2 V, depending on the layer, so only the mean of many is a prediction. A state's shares are as the DFT code divides it among the atoms, and another division would give other shares.", "zero_of_the_shifts": "The blank only adds HfO₂ to HfO₂, which should shift nothing, yet its vacuum step lies 0.26 ± 0.05 V from that of the stack with no layer, for an unknown cause. So the zero of these shifts is unsure by about that much, and those from the blank were mostly more negative than the measured ones.", "threshold_shift_of_all_cells_V": {"mean": -0.705, "standard_error": 0.078, "cells": 128, "mean_from_the_stack_with_no_layer": -0.44}, "r2SCAN": {"vacuum_step_hafnia_less_silica_eV": -1.119, "slab_gap_eV": 3.758, "highest_filled_state_shares": {"O": 0.73, "Si": 0.01, "Hf": 0.02, "Pb": 0.24, "Th": 0.01}, "lowest_empty_state_shares": {"O": 0.41, "Si": 0.02, "Hf": 0.03, "Pb": 0.5, "Th": 0.04}, "threshold_shift_V": -0.739, "largest_force_left_eV_per_angstrom": 0.166, "dopants": {"Pb": {"effective_coordination_number": 3.15, "oxygen_bond_angstrom": 2.29, "share_of_its_oxygens_on_Si": 0.38, "share_of_its_oxygens_on_Hf": 0.56}, "Th": {"effective_coordination_number": 5.69, "oxygen_bond_angstrom": 2.31, "share_of_its_oxygens_on_Si": 0.31, "share_of_its_oxygens_on_Hf": 0.69}}, "Si_O_Si_bridges": 44, "oxygens_on_one_Si": 8, "O_O_bonds": 0}, "structure_from_the_learned_potentials": {"cell_angstrom": [10.5, 10.5, 30.0], "elements": "O O Si O Si O O O O O Si Si O O O O O O O Si O O Si O O O O O Si O O O O Si O Si O Si O O Si O O O Si O O O Si O Si Si Si Si Si O O O O O O O O O Si Si Si Si O Si O Si Hf O O O Hf Hf O O O O O O Hf Hf O O O O O O O O O O O O O O O Hf Hf O O Hf Hf O O Hf Hf O O O Hf O O Hf Hf Hf O Hf O O O O O Hf O O Hf Hf O Hf O O O O Hf Hf O O Hf Hf Pb Pb Pb O O O O O Th Pb O O O Th Pb Pb O O", "tags": "000100110111100000111011001101010000010101100100101111111100111110000000112212212121222121111221222222112111122221221122112121122211211112121112111111111111111111", "positions_angstrom": [[3.497, 2.172, 6.425], [4.709, 10.22, 8.752], [0.591, 2.062, 8.787], [7.373, 2.519, 9.128], [2.102, 1.363, 6.435], [1.678, 7.81, 5.327], [0.631, 2.117, 10.389], [3.722, 3.534, 12.199], [9.574, 1.588, 8.443], [8.398, 0.714, 10.794], [7.059, 3.931, 9.749], [9.346, 5.122, 11.544], [5.864, 3.862, 10.802], [1.025, 2.388, 5.77], [9.637, 4.157, 6.518], [4.038, 8.484, 5.979], [7.383, 0.137, 8.394], [5.687, 0.768, 6.585], [5.148, 8.176, 10.55], [4.797, 4.623, 11.714], [9.694, 6.528, 10.792], [10.448, 8.305, 9.06], [4.655, 1.039, 9.768], [8.412, 4.386, 10.458], [1.365, 6.654, 7.708], [8.922, 6.267, 8.139], [7.799, 8.004, 9.767], [2.417, 7.773, 9.982], [2.509, 8.99, 6.085], [6.99, 9.36, 11.938], [2.26, 10.498, 5.56], [3.372, 1.293, 10.74], [4.19, 7.248, 8.356], [8.236, 1.189, 9.262], [9.948, 6.637, 5.792], [6.011, 10.142, 7.726], [7.526, 5.428, 6.098], [3.969, 7.22, 9.952], [5.747, 3.474, 6.5], [9.545, 2.412, 18.634], [4.978, 2.168, 7.039], [8.488, 5.234, 12.939], [0.233, 4.323, 11.773], [4.911, 2.234, 8.682], [9.001, 5.64, 6.647], [6.985, 6.457, 14.725], [5.216, 6.1, 6.46], [1.629, 1.094, 7.984], [0.349, 2.681, 11.905], [0.963, 3.523, 8.147], [10.005, 3.654, 17.62], [9.217, 7.257, 9.409], [6.719, 8.106, 10.98], [3.227, 1.981, 12.247], [7.012, 5.905, 13.231], [4.099, 5.845, 10.847], [5.623, 5.02, 13.073], [1.674, 2.129, 12.689], [6.573, 4.87, 8.553], [2.074, 9.091, 7.638], [7.115, 1.021, 13.263], [5.838, 0.951, 10.867], [9.564, 2.24, 12.722], [3.942, 1.097, 13.408], [7.092, 0.466, 11.757], [6.244, 4.941, 6.946], [4.938, 7.596, 6.988], [1.471, 7.997, 8.633], [6.199, 8.6, 7.26], [1.042, 6.544, 6.109], [1.518, 5.007, 5.825], [0.704, 3.779, 6.544], [9.873, 8.986, 20.53], [4.61, 10.428, 20.962], [6.373, 6.554, 22.858], [9.873, 4.031, 22.668], [6.363, 3.752, 20.539], [8.122, 5.439, 23.15], [8.118, 9.318, 24.604], [1.223, 10.391, 20.798], [6.372, 4.03, 22.666], [8.188, 5.155, 20.924], [2.872, 6.554, 22.859], [8.168, 2.586, 20.834], [4.622, 5.44, 23.15], [1.121, 0.192, 23.136], [8.125, 6.879, 24.67], [2.956, 2.256, 19.004], [9.871, 1.311, 22.85], [1.026, 2.617, 20.555], [7.957, 6.394, 17.265], [6.481, 2.41, 18.963], [4.595, 5.149, 20.986], [4.62, 9.319, 24.608], [4.622, 6.878, 24.673], [1.085, 5.142, 20.966], [6.369, 9.282, 22.654], [4.62, 4.065, 24.619], [9.872, 6.557, 22.848], [4.62, 1.623, 24.664], [9.872, 9.285, 22.652], [6.373, 8.029, 24.24], [4.657, 6.446, 19.312], [8.061, 10.434, 21.041], [2.872, 9.28, 22.654], [8.05, 6.461, 19.297], [9.869, 3.695, 20.62], [1.13, 7.896, 20.789], [6.419, 10.361, 18.992], [1.121, 5.439, 23.149], [9.872, 8.027, 24.235], [1.123, 4.066, 24.621], [1.121, 1.623, 24.666], [4.287, 9.498, 15.675], [2.872, 8.028, 24.241], [2.871, 1.306, 22.848], [9.88, 7.47, 19.015], [2.979, 8.499, 17.035], [9.872, 2.773, 24.248], [6.372, 2.772, 24.246], [2.043, 8.088, 15.224], [4.737, 1.23, 19.081], [8.12, 4.065, 24.622], [8.115, 7.931, 20.769], [2.87, 4.03, 22.665], [4.63, 7.868, 20.789], [2.844, 7.616, 19.037], [4.62, 0.19, 23.134], [1.117, 6.878, 24.67], [6.371, 1.306, 22.852], [8.025, 1.115, 19.383], [2.874, 3.652, 20.522], [8.121, 1.623, 24.668], [2.932, 9.075, 20.541], [3.327, 10.085, 18.704], [6.316, 5.122, 19.039], [9.616, 10.314, 19.014], [1.12, 9.318, 24.606], [1.141, 6.437, 19.353], [8.121, 0.193, 23.135], [4.503, 6.992, 17.211], [9.076, 3.896, 16.373], [6.342, 9.059, 20.56], [2.872, 2.772, 24.244], [3.269, 9.023, 13.706], [7.013, 4.61, 16.371], [10.421, 7.913, 16.294], [4.665, 2.625, 20.713], [1.201, 9.505, 17.334], [1.01, 3.201, 17.246], [6.375, 7.652, 19.018], [9.992, 4.846, 18.818], [5.506, 1.038, 15.245], [6.521, 8.001, 16.533], [7.473, 1.083, 15.989], [2.922, 5.033, 18.969], [1.385, 6.506, 17.238], [1.172, 0.965, 18.673], [9.143, 0.961, 14.439], [2.667, 4.685, 16.685], [4.627, 1.614, 17.073], [6.879, 6.85, 11.934]]}, "structure_after_r2SCAN": {"cell_angstrom": [10.5, 10.5, 30.0], "elements": "O O Si O Si O O O O O Si Si O O O O O O O Si O O Si O O O O O Si O O O O Si O Si O Si O O Si O O O Si O O O Si O Si Si Si Si Si O O O O O O O O O Si Si Si Si O Si O Si Hf O O O Hf Hf O O O O O O Hf Hf O O O O O O O O O O O O O O O Hf Hf O O Hf Hf O O Hf Hf O O O Hf O O Hf Hf Hf O Hf O O O O O Hf O O Hf Hf O Hf O O O O Hf Hf O O Hf Hf Pb Pb Pb O O O O O Th Pb O O O Th Pb Pb O O", "tags": "000100110111100000111011001101010000010101100100101111111100111110000000112212212121222121111221222222112111122221221122112121122211211112121112111111111111111111", "positions_angstrom": [[3.497, 2.172, 6.425], [4.709, 10.22, 8.752], [0.591, 2.062, 8.787], [7.356, 2.507, 9.172], [2.102, 1.363, 6.435], [1.678, 7.81, 5.327], [0.666, 2.144, 10.377], [3.672, 3.696, 12.074], [9.574, 1.588, 8.443], [8.447, 0.656, 10.766], [7.087, 3.945, 9.751], [9.353, 5.153, 11.513], [5.911, 3.898, 10.834], [1.025, 2.388, 5.77], [9.637, 4.157, 6.518], [4.038, 8.484, 5.979], [7.383, 0.137, 8.394], [5.687, 0.768, 6.585], [5.153, 8.263, 10.503], [4.834, 4.723, 11.683], [9.644, 6.58, 10.788], [10.448, 8.305, 9.06], [4.68, 1.035, 9.766], [8.476, 4.374, 10.407], [1.365, 6.654, 7.708], [8.922, 6.267, 8.139], [7.794, 8.053, 9.656], [2.417, 7.809, 9.977], [2.509, 8.99, 6.085], [7.078, 9.261, 11.908], [2.26, 10.498, 5.56], [3.406, 1.352, 10.728], [4.19, 7.248, 8.356], [8.236, 1.189, 9.262], [9.948, 6.637, 5.792], [6.011, 10.142, 7.726], [7.526, 5.428, 6.098], [3.971, 7.289, 9.944], [5.747, 3.474, 6.5], [10.324, 3.377, 18.275], [4.978, 2.168, 7.039], [8.462, 5.25, 12.888], [0.271, 4.404, 11.725], [4.911, 2.234, 8.682], [9.001, 5.64, 6.647], [7.016, 6.883, 14.418], [5.216, 6.1, 6.46], [1.629, 1.094, 7.984], [0.386, 2.768, 11.857], [0.963, 3.523, 8.147], [10.842, 4.617, 17.285], [9.21, 7.279, 9.381], [6.727, 8.088, 10.87], [3.239, 2.134, 12.18], [7.023, 6.017, 13.104], [4.142, 5.93, 10.83], [5.65, 5.059, 13.087], [1.698, 2.219, 12.655], [6.573, 4.87, 8.553], [2.074, 9.091, 7.638], [7.199, 0.954, 13.202], [5.866, 0.855, 10.862], [9.57, 2.344, 12.625], [4.091, 1.408, 13.334], [7.155, 0.371, 11.718], [6.244, 4.941, 6.946], [4.938, 7.596, 6.988], [1.471, 7.997, 8.633], [6.199, 8.6, 7.26], [1.042, 6.544, 6.109], [1.518, 5.007, 5.825], [0.704, 3.779, 6.544], [10.668, 9.952, 20.172], [5.406, 11.403, 20.622], [7.173, 7.527, 22.506], [10.673, 5.004, 22.316], [7.164, 4.729, 20.205], [8.923, 6.412, 22.798], [8.919, 10.291, 24.252], [2.01, 11.357, 20.44], [7.173, 5.003, 22.314], [8.979, 6.142, 20.56], [3.673, 7.527, 22.508], [8.955, 3.554, 20.502], [5.422, 6.413, 22.798], [1.921, 1.164, 22.784], [8.926, 7.852, 24.318], [3.738, 3.185, 18.774], [10.672, 2.284, 22.498], [1.785, 3.585, 20.219], [8.695, 7.232, 16.883], [7.281, 3.4, 18.598], [5.406, 6.125, 20.653], [5.42, 10.292, 24.256], [5.423, 7.851, 24.321], [1.885, 6.103, 20.632], [7.17, 10.255, 22.302], [5.421, 5.038, 24.267], [10.673, 7.53, 22.496], [5.421, 2.596, 24.313], [10.673, 10.258, 22.3], [7.174, 9.002, 23.889], [5.451, 7.414, 18.986], [8.865, 11.4, 20.696], [3.673, 10.253, 22.302], [8.835, 7.437, 18.907], [10.651, 4.668, 20.277], [1.912, 8.856, 20.452], [7.219, 11.348, 18.658], [1.922, 6.412, 22.797], [10.673, 9.0, 23.883], [1.923, 5.038, 24.269], [1.922, 2.596, 24.315], [5.141, 10.486, 15.53], [3.673, 9.001, 23.889], [3.672, 2.279, 22.497], [10.669, 8.441, 18.652], [3.815, 9.521, 16.784], [10.673, 3.746, 23.896], [7.172, 3.745, 23.894], [2.911, 8.988, 15.013], [5.534, 2.207, 18.793], [8.921, 5.038, 24.27], [8.909, 8.903, 20.4], [3.671, 5.003, 22.313], [5.428, 8.845, 20.446], [3.63, 8.567, 18.719], [5.421, 1.163, 22.782], [1.918, 7.851, 24.318], [7.172, 2.279, 22.5], [8.821, 2.089, 19.051], [3.656, 4.612, 20.2], [8.922, 2.596, 24.317], [3.715, 10.039, 20.207], [4.121, 11.052, 18.39], [7.095, 6.077, 18.691], [10.406, 11.295, 18.662], [1.921, 10.291, 24.255], [1.921, 7.384, 19.019], [8.922, 1.166, 22.783], [5.241, 7.893, 16.886], [9.907, 4.85, 16.046], [7.144, 10.018, 20.199], [3.672, 3.745, 23.892], [4.331, 9.582, 13.508], [7.77, 5.209, 16.306], [11.272, 8.822, 15.972], [5.486, 3.604, 20.399], [1.995, 10.451, 17.034], [1.85, 4.14, 16.958], [7.16, 8.622, 18.648], [10.8, 5.805, 18.484], [5.905, 2.088, 14.912], [7.216, 8.654, 15.971], [7.947, 2.246, 15.553], [3.733, 5.983, 18.657], [2.114, 7.35, 16.948], [1.958, 1.949, 18.324], [9.328, 1.107, 14.349], [3.502, 5.688, 16.376], [5.269, 2.63, 16.804], [6.833, 6.709, 11.654]]}, "run_times": ["melt and quench of 2 cells with the learned potential PET-MAD, 64 runs (162 atoms): 2,107 to 6,017 s each on 4 vCPUs (AMD EPYC, Intel Xeon).", "r²SCAN relaxation, 128 runs (162 atoms): 150 to 1,161 s each on 16 vCPUs (AMD EPYC, Intel Xeon).", "HSE06 single point, 4 runs (162 atoms): 513 to 1,019 s each on 16 vCPUs (AMD EPYC, Intel Xeon)."]}